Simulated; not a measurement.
{"kind": "a ferroelectric domain wall in a random alloy", "material": "Al₀.₈₇₀B₀.₁₃₀N", "phase": "wurtzite (P6₃mc), whose non-polar parent has flat hexagonal layers. That phase is assumed, and needn't be the stable one, nor switch in practice", "condition": "on its own relaxed lattice", "wall": "180° wall on (10-10), the zigzag inversion boundary IDB*", "method": "Plane-wave PAW DFT at 0 K, with no applied field and no zero-point energy, in the DFT code, whose builds are named with the runs below. The main method is r²SCAN+rVV10, on whose forces the structures were relaxed. The periodic cell has 216 sites and two walls, and is 24 Å long. It holds one random arrangement (number 1), with the guests spread evenly over the planes, and its lattice is the single domain's, relaxed in the host's shape. The wall's energy is the mean of four walls, from two cells in which the domains have changed places, so that the alloy's local preference for either domain cancels. One wall was then put at four places, 2.6 Å apart, which climbing elastic bands join, with the wall held flat, so that all the rows of atoms in one plane reverse together. A wall that moves row by row meets lower barriers. The learned potential PET-MAD proposed starts and steps. It relaxed 6 shaken copies of each single domain, 11 of each place of the wall and several starting paths for each band, and DFT tried the lowest. A copy of a single domain in which a row had reversed wasn't counted, though in a rich alloy one can be lower. The values in r²SCAN, PBEsol, LDA and HSE06 are single points on the main method's structures, stretched as each one's lattice of the pure host is, which tend to agree better than separate relaxations would. In a rich alloy the pure host's stretch leaves the other methods under stress. The DFT code's energies are on a shifted 2×2×1 k-mesh, at a cutoff of 540 eV (510 in HSE06). Its search for lower electronic states was on for each of those points, which were closed shells, without spin.", "numerical_checks": "One arrangement in a small cell is only a sample. Along one series of AlScN the wall's energy strayed from a smooth trend by up to about 20%. Barriers hold only for the cell that is named, since in AlN eight lone defects' effects on one changed by 100% of their mean size, on average, in a cell of twice the area.", "series": ["The 180° wall on (10-10), the zigzag inversion boundary IDB*, in AlN alloyed with B, in arrangement 1, changing the share of its Al that is replaced", "The 180° wall on (10-10), the zigzag inversion boundary IDB*, in AlN with about 12% of its Al replaced, in arrangement 1, changing the guests"], "lab_check": "No measured barrier or binding energy was found, nor any directly measured wall energy, so those are unchecked. The main method met five of six marks on walls' structure and gap, which were set beforehand. At GaN's (10-10) wall one domain's Ga layers lie 7.5 pm along c from the other's N layers, against a measured 8 ± 1 (7% less), and the wall expands by 4.7 pm, against 0 ± 4, which is the miss (1.7% of the planes' spacing; Labat et al., doi:10.1021/acsnano.5b03857). That plane is lower than (11-20), as is seen. The gap there is unchanged within 0.4%, where luminescence suggests a fall of 0.55% (arXiv:1607.04036). That met its mark only barely, so small changes of a gap shouldn't be trusted. In GaN with 31% Sc, the steps between facing columns are 2% larger for the metals, and 15% smaller for N, than those imaged in a film that its authors modelled at that share (arXiv:2312.08645).", "wall_energy_mJ_per_m2": {"r²SCAN+rVV10": 240, "r²SCAN": 225, "PBEsol": 244, "LDA": 261, "HSE06": 232}, "mean_barrier_of_the_three_steps_in_both_directions_mJ_per_m2": {"r²SCAN+rVV10": 501, "r²SCAN": 497, "PBEsol": 464, "LDA": 491, "HSE06": 494}, "agreement": "The methods agree on the sign of the wall's energy, and span 14% of the largest value. The methods agree on the sign of the mean barrier to one step of the wall, and span 7% of the largest value.", "frame": "The wall lies in the xy plane, with the domain A above it and B below, and a step moves it upwards, so that B grows. From the non-polar parent, A's cations are shifted against its anions towards +x, and B's towards −x, and at a 90° wall both towards +z as well. A row is a line of atoms along x.", "steps": [{"band": 1, "cations_in_the_rows_that_reverse": {"Al": 11, "B": 1}, "barrier_upwards_and_downwards_eV": {"r²SCAN+rVV10": [2.654, 2.946], "r²SCAN": [2.634, 2.946], "PBEsol": [2.488, 2.726], "LDA": [2.608, 2.824], "HSE06": [2.62, 2.918]}}, {"band": 2, "cations_in_the_rows_that_reverse": {"Al": 10, "B": 2}, "barrier_upwards_and_downwards_eV": {"r²SCAN+rVV10": [2.629, 2.682], "r²SCAN": [2.598, 2.66], "PBEsol": [2.431, 2.455], "LDA": [2.541, 2.561], "HSE06": [2.559, 2.61]}}, {"band": 3, "cations_in_the_rows_that_reverse": {"Al": 11, "B": 1}, "barrier_upwards_and_downwards_eV": {"r²SCAN+rVV10": [2.927, 2.826], "r²SCAN": [2.923, 2.797], "PBEsol": [2.71, 2.705], "LDA": [2.804, 2.827], "HSE06": [2.894, 2.82]}}], "in_r²SCAN+rVV10": {"lattice_Å": {"a": 3.042, "c": 4.867}, "shift_between_the_domains_as_a_share_of_the_pure_host's": 0.984, "wall's_area_in_the_cell_Å2": 88.8, "pure_host's_wall_energy_mJ_per_m2": 257, "bonds_and_charges": {"about": "An ion's neighbours are the counter-ions within 1.27 times the mean of its three shortest bonds.", "in_a_single_domain": {"Al": {"ions_by_number_of_neighbours": {"4": 94}, "shortest_mean_longest_bond_Å": [1.827, 1.882, 1.984], "least_and_most_Bader_charge": [2.49, 2.51]}, "N": {"least_and_most_Bader_charge": [-2.51, -2.24]}, "B": {"ions_by_number_of_neighbours": {"3": 1, "4": 13}, "shortest_mean_longest_bond_Å": [1.521, 1.651, 1.827], "least_and_most_Bader_charge": [2.17, 2.24]}}, "within_2.9_Å_of_the_walls": {"Al": {"ions_by_number_of_neighbours": {"4": 41}, "shortest_mean_longest_bond_Å": [1.816, 1.877, 1.963], "least_and_most_Bader_charge": [2.49, 2.51]}, "N": {"least_and_most_Bader_charge": [-2.52, -2.33]}, "B": {"ions_by_number_of_neighbours": {"3": 1, "4": 6}, "shortest_mean_longest_bond_Å": [1.524, 1.632, 1.754], "least_and_most_Bader_charge": [2.2, 2.25]}}}}, "gap_on_the_k-mesh,_which_misses_Γ,_in_a_single_domain_and_with_the_walls_eV": {"r²SCAN+rVV10": [4.42, 4.08], "HSE06": [5.19, 4.84]}, "structure_in_r²SCAN+rVV10": {"about": "The atoms within 2.9 Å of the plane where the domains were joined, in Å.", "cell": [[9.734, 0.0, 0.0], [0.0, 9.126, 0.0], [-0.144, 1.524, 23.818]], "atoms": ["Al -0.306 6.138 -1.813", "N 2.670 6.101 -1.974", "Al -0.358 -0.044 -1.755", "N 2.746 -0.009 -1.833", "Al -0.327 3.009 -1.792", "N 2.676 3.012 -1.797", "Al 4.551 6.121 -1.871", "N 7.507 6.268 -1.748", "Al 4.594 -0.049 -1.842", "N 7.463 -0.196 -1.681", "Al 4.541 3.039 -1.782", "N 7.534 3.014 -1.754", "Al 2.153 7.620 -0.964", "N 0.299 7.599 -0.918", "Al 2.170 1.464 -0.902", "N 0.246 1.495 -0.900", "Al 2.096 4.588 -1.017", "N 0.183 4.572 -0.972", "B 6.908 7.552 -0.989", "N 5.289 7.584 -0.975", "Al 6.966 1.456 -0.877", "N 5.080 1.492 -0.939", "Al 7.020 4.631 -0.947", "N 5.119 4.596 -0.948", "Al 0.348 7.647 0.909", "N 2.276 7.773 0.962", "Al 0.366 1.495 0.953", "N 2.306 1.357 1.000", "Al 0.280 4.564 0.880", "N 2.188 4.608 0.866", "Al 5.217 7.580 0.889", "N 7.169 7.427 0.741", "Al 5.087 1.500 0.939", "N 7.010 1.503 0.990", "Al 5.212 4.635 0.929", "N 7.169 4.768 0.958", "B 2.806 9.101 1.762", "N -0.283 9.123 1.758", "Al 2.766 3.042 1.772", "N -0.243 3.041 1.778", "Al 2.766 6.149 1.780", "N -0.458 6.110 1.653", "Al 7.625 9.029 1.728", "N 4.457 9.079 1.776", "Al 7.621 3.083 1.842", "N 4.643 3.093 1.777", "B 7.795 6.118 1.289", "N 4.619 6.115 1.815"]}, "run_times": ["r²SCAN+rVV10 relaxation of the unit cell, with starts or steps proposed by the learned potential PET-MAD, and its Berry phases (4 atoms): 26 s on 8 vCPUs (AMD EPYC).", "r²SCAN+rVV10 relaxations and elastic bands of a clean wall in the DFT code, with starts or steps proposed by the learned potential PET-MAD (36 atoms): 259 s on 8 vCPUs (AMD EPYC).", "r²SCAN+rVV10 single points, with a search for lower electronic states, 2 runs (36 to 216 atoms): 39 to 572 s each on 8 vCPUs (AMD EPYC).", "r²SCAN+rVV10 relaxations of the alloy's two single domains, in the DFT code, with starts or steps proposed by the learned potential PET-MAD (216 atoms): 426 s on 8 vCPUs (AMD EPYC).", "r²SCAN+rVV10 relaxations of the alloy with the wall at one place, in the DFT code, with starts or steps proposed by the learned potential PET-MAD, 5 runs (216 atoms): 187 to 244 s each on 8 vCPUs (AMD EPYC).", "r²SCAN+rVV10 elastic bands of one step of the wall, in the DFT code, with starts or steps proposed by the learned potential PET-MAD, 3 runs (216 atoms): 1,723 to 3,540 s each on 8 vCPUs (AMD EPYC).", "r²SCAN relaxation of the unit cell, with starts or steps proposed by the learned potential PET-MAD, and its Berry phases (4 atoms): 22 s on 8 vCPUs (AMD EPYC).", "r²SCAN single points, with a search for lower electronic states (216 atoms): 362 s on 8 vCPUs (AMD EPYC).", "PBEsol relaxation of the unit cell, with starts or steps proposed by the learned potential PET-MAD, and its Berry phases (4 atoms): 20 s on 8 vCPUs (AMD EPYC).", "PBEsol single points, with a search for lower electronic states (216 atoms): 330 s on 8 vCPUs (AMD EPYC).", "LDA relaxation of the unit cell, with starts or steps proposed by the learned potential PET-MAD, and its Berry phases (4 atoms): 17 s on 8 vCPUs (AMD EPYC).", "LDA single points, with a search for lower electronic states (216 atoms): 231 s on 8 vCPUs (AMD EPYC).", "HSE06 relaxation of the unit cell, with starts or steps proposed by the learned potential PET-MAD (4 atoms): 19 s on 8 vCPUs (AMD EPYC).", "HSE06 single points, with a search for lower electronic states (216 atoms): 135 s on one H200."]}